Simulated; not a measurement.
{"formula": "K8Bi2Te", "space_group": "Immm", "property": "effective masses", "method": {"name": "r²SCAN+rVV10 without spin–orbit coupling or phonons, as the bare bands' conductivity masses, averaged over each edge's carriers at 300 K", "program": "The DFT code and BoltzTraP2 26.3.1", "known_error": "In our tests on two lead chalcogenides, of whose gaps spin–orbit coupling takes much, masses without it were about four times the measured ones or more."}, "notes": ["A carrier's mass is the harmonic mean over directions.", "The distance to the next band is the least at one k-point, among the states within 0.1 eV of the edge.", "Coordinates of k are in the reciprocal axes of the conventional cell.", "The remaining notes are on the crystal's structure and ground state.", "The ground state's two gaps alone don't show whether spin–orbit coupling has inverted the bands.", "Without spin–orbit coupling, the gap in r²SCAN+rVV10 of a compound of Pb, Bi or Po can be far wider than the real one, as it is in PbTe and Bi₂Te₃.", "With spin–orbit coupling a gap in r²SCAN+rVV10 is usually too narrow, unless the bands are inverted, so it needn't be nearer the real one than the gap without."], "caution": "Some of these results are doubtful; see the notes after them.", "values": {"electron_mass_mₑ": 0.17, "electron_masses_by_direction_mₑ": {"along a": 0.16, "along b": 0.16, "along c": 0.18}, "electron_density_of_states_mass_mₑ": 0.16, "effective_density_of_conduction_states_at_300_K_per_cm3": 1.6e+18, "conduction_bottom_at": "Γ", "distance_to_the_next_conduction_band_eV": 1.18, "hole_mass_mₑ": 2.3, "hole_masses_by_direction_mₑ": {"along a": 1.0, "along b": 5.9, "along c": 6.7}, "hole_density_of_states_mass_mₑ": 3.9, "effective_density_of_valence_states_at_300_K_per_cm3": 1.9e+20, "valence_top_at": "zone-boundary point k = (0, 0, 1)", "distance_to_the_next_valence_band_eV": 0.02}, "structure": {"cell": {"a": 5.971, "b": 8.34, "c": 17.954}, "sites": [["K", "4g", 0, 0.2749, 0], ["K", "4i", 0, 0, 0.1842], ["K", "8l", 0, 0.2363, 0.3488], ["Bi", "4j", 0.5, 0, 0.3208], ["Te", "2b", 0, 0.5, 0.5]], "relaxed_in": "r²SCAN+rVV10", "starting_structure": "a calculated one from the Alexandria database"}, "ground_state": {"method": "r²SCAN+rVV10", "program": "dft", "energy_above_hull_meV_per_atom": 7, "magnetic_order": "none"}, "notes_on_the_results": {"notes": ["Spin–orbit coupling, which is left out, takes much of HSE06's gap, so the real masses may be far from these, and even several times lighter.", "Spin–orbit coupling may invert these bands, which would make these masses false."]}, "run_times": {"this_property": ["r²SCAN+rVV10 single point with band energies, 6 runs (11 atoms, 48 k-points): from 5 s (bands at 30 k-points) to 31 s (bands at 320 k-points) on 16 vCPUs, summing to 1.8 min.", "BoltzTraP2, band interpolation and Boltzmann transport (11 atoms, 5 bands, 410 irreducible k-points): 9 s on 4 vCPUs (AMD EPYC).", "Together these used 29 vCPU-minutes."]}}